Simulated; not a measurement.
{"formula": "ZnTe0.622S0.378", "space_group": "F-43m", "property": "random alloy", "of": {"alloy": "ZnTe1-xSx", "x": 0.378}, "method": {"name": "r²SCAN+rVV10 on a special quasirandom cell of 90 atoms, at 0 K and without the entropy of mixing; the gap is HSE06's without spin–orbit coupling, self-consistent on one k-point, plus what a dense mesh adds in the end members, and with degenerate band edges averaged", "program": "The DFT code, and icet 4.0 for the arrangement", "known_error": "In our tests on 14 alloys of tetrahedral semiconductors, the gap (with spin–orbit coupling, where that was calculated) was on average 0.2 eV narrower than the measured one (mostly at low temperature); and outside the nitrides the bowing was on average 0.1 eV off, and usually too small."}, "notes": ["The distances are means over each shared site's 4 nearest atoms.", "The formation energy is relative to hcp Zn, orthorhombic S₈ and trigonal Te.", "Our list of phases has no other structure of this formula, so none was compared."], "caution": "Some of these results are doubtful; see the notes after them.", "structure": {"cell": {"a": 5.809}, "sites": [["Zn", "4a", 0, 0, 0], [{"Te": 0.622, "S": 0.378}, "4c", 0.25, 0.25, 0.25]], "relaxed_in": "r²SCAN+rVV10", "starting_structure": "one between the relaxed ZnTe and ZnS, both begun in the structure of ZnTe, which is a measured one from the Crystallography Open Database"}, "values": {"band_gap_eV": 2.16, "band_gap_with_spin_orbit_eV": 1.96, "gap_type": "direct", "valence_top_at": "Γ", "conduction_bottom_at": "Γ", "bowing_at_this_x_eV": 2.45, "bowing_with_spin_orbit_eV": 2.55, "end_members_gaps_in_this_structure_eV": {"ZnTe": 2.32, "ZnS": 3.43}, "mixing_energy_meV_per_atom": 47.4, "interaction_parameter_eV_per_shared_site": 0.403, "formation_energy_eV_per_atom": -0.653, "density_g_per_cm3": 5.32, "volume_Å3_per_atom": 24.5, "volume_above_vegards_law_percent": -0.2, "mean_nearest_neighbour_distances_Å": {"Zn–Te": 2.61, "Zn–S": 2.38}}, "ground_state": {"method": "r²SCAN+rVV10", "program": "dft", "energy_above_hull_meV_per_atom": 47}, "notes_on_the_results": {"notes": ["The valence top is the mean of levels that lie up to 0.16 eV apart in this cell.", "The gap with spin–orbit coupling is HSE06's, less the 0.20 eV that the coupling takes from r²SCAN+rVV10's gap in this cell.", "The structure is the supercell's average, in ZnTe's symmetry, and the atoms lie up to 0.38 Å from its sites. A learned potential took the relaxation's first steps, and DFT finished it."]}, "run_times": {"this_property": ["r²SCAN+rVV10 single point, 7 runs (2 atoms): from 2 s (5×5×5 k-mesh) to 12 s (360 k-points) on 4 vCPUs, summing to 42 s.", "r²SCAN+rVV10 relaxation, 2 runs (2 atoms, 6×6×6 k-mesh, 4 steps): 6 to 7 s each on 4 vCPUs (Intel Xeon).", "r²SCAN+rVV10 relaxation (90 atoms, 2×2×2 k-mesh, 4 steps): 6.7 min on 16 vCPUs (AMD EPYC).", "r²SCAN+rVV10 single point with band energies, 6 runs (2 atoms): from 2 s (6×6×6 k-mesh, bands at 2 k-points) to 7 s (6×6×6 k-mesh, bands at 45 k-points) on 4 vCPUs, summing to 25 s.", "r²SCAN+rVV10 single point with band energies (90 atoms, 1 k-point, bands at 5 k-points): 6.6 min on 16 vCPUs (Intel Xeon).", "r²SCAN+rVV10+SOC single point with band energies, 4 runs (2 atoms): from 5 s (5×5×5 k-mesh, bands at 8 k-points) to 10 s (5×5×5 k-mesh, with a search for the band edges) on 4 vCPUs, summing to 30 s.", "r²SCAN+rVV10+SOC single point with band energies (90 atoms, 1 k-point, bands at 1 k-point): 93 min on 16 vCPUs (Intel Xeon).", "The learned potential PET-MAD, first guess at the structure, which DFT may not use (2 atoms): 8 s on 4 vCPUs (AMD EPYC).", "The learned potential PET-MAD, relaxations of the shaken end members, with the choice of their supercell (90 atoms): 42 s on 4 vCPUs (Intel Xeon).", "HSE06 single point with band energies, 4 runs (2 atoms, bands at 5 k-points): from 6 s (6×6×6 k-mesh) to 12 s (45 k-points) on 16 vCPUs, summing to 37 s.", "icet and the learned potential PET-MAD, search for a special quasirandom structure, and its relaxation to start DFT from (90 atoms): 37 s on 4 vCPUs (Intel Xeon).", "HSE06 single point with unfolded bands (90 atoms, 1 k-point, bands at 2 k-points): 9.4 min on 32 vCPUs (AMD EPYC).", "Together these used 34 vCPU-hours.", "Of these, the runs added for a random alloy's supercell used 34 vCPU-hours.", "Its runs, timed or not, include those on its pure end members."]}}